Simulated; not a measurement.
{"formula": "Ca4CoO6", "space_group": "R-3c", "property": "lattice thermal conductivity", "of": {"temperature_K": 600}, "method": {"name": "the phonons' Boltzmann equation with three-phonon, four-phonon and isotope scattering but none by spins, and wave-like tunnelling between branches, on forces from r²SCAN+U", "program": "The DFT code, phono3py 4.13 and FourPhonon 1.3, with our own scripts for the force constants", "known_error": "Our test against measurement left out runs that failed such a check."}, "notes": ["The crystal is taken as perfectly ordered, and any mixing of its elements on one kind of site, as in a solid solution, would usually lower the conductivity, and greatly if their masses differ widely.", "An element's sites are numbered in the order in which the structure lists them.", "Wavevectors q are in the reciprocal axes of the conventional cell.", "The remaining notes are on the crystal's structure and ground state.", "In our tests on oxides, the gap in r²SCAN with a U missed measured ones by 0.5 eV on average, and was about as often too wide as too narrow.", "r²SCAN+U can choose the wrong magnetic order, or give one to a crystal that really has none."], "caution": "Some of these results are doubtful; see the notes after them.", "values": {"conductivity_W_per_m_K": null}, "structure": {"cell": {"a": 9.114, "c": 11.065}, "sites": [["Ca", "6a", 0, 0, 0.25], ["Ca", "18e", 0.369, 0, 0.25], ["Co", "6b", 0, 0, 0], ["O", "36f", 0.0293, 0.1846, 0.4003]], "relaxed_in": "r²SCAN+U (U = 2.3 eV on Co)", "starting_structure": "a calculated one from the Alexandria database"}, "ground_state": {"method": "r²SCAN+U", "program": "dft", "energy_above_hull_meV_per_atom": 20, "magnetic_order": "antiferromagnetic"}, "notes_on_the_results": {"notes": ["Those differ slightly, which adds to the error of any difference between the runs, and can by itself fail a check.", "The conductivity isn't settled, since the fitted force constants miss the cubic forces by 27.7%, where the limit is 25%. That is a failure of the fit, which in a magnet or a metal can come of the electrons changing their state as the atoms move.", "The solution itself came to 2.61 W/(m K), as a mean over directions. That and the figures below may be far off, and count as no values. The force constants were fitted to the forces in 64 randomly displaced supercells, with Born charges found by perturbation theory with PBEsol+U, on the crystal as relaxed in that, with a U of 3.32 eV on Co.", "By direction, the solution came to 2.42 W/(m K) in the plane of a and b, and 2.98 along c.", "The forces are those of the antiferromagnetic state that was calculated, at 0 K. Its spins or orbitals then have less symmetry than the crystal, so the fit averages the force constants over their domains, and misses the harmonic forces by 11.0%. Heat that the spins carry is left out, and so is their scattering of phonons. That scattering would lower the lattice's part, above all where the spins are disordered. In our test at 300 K, MnF₂, MnO and MnTe, and NiO and Fe₂O₃ with a U, came out at 0.7 to 1.4 times their measured conductivities, but Cr₂O₃ at 3.4 times.", "The heat capacity is 3.24 MJ/(m³ K). In displacements as large as classical thermal motion's, the cubic forces are 21% of the harmonic ones. The strongest bonds set that figure, which says little of a loosely held atom. Over all the modes, most of which carry little heat, the phonons' widths are on average 4.0% of their frequencies. Four-phonon collisions make 11% of the scattering of those that carry the heat.", "Half of the heat is carried by phonons below 99 cm⁻¹, and nine tenths below 337, in a spectrum that reaches 619. Half is carried by free paths of over 6.7 nm, in modes that hold 0.98% of the heat capacity. Half is carried by phonons that are faster than 3.8 km/s, and half by those that live longer than 1.6 ps. These medians follow whichever modes still carry the heat, so more scattering can raise them.", "By frequency, in steps of 50 cm⁻¹ from zero, the shares of the heat are 19, 32, 23, 7, 3, 3, 5, 2 and 2%, with 5% above 450. By branch, counted from the lowest at each wavevector, the first 6 carry 21, 22, 23, 5, 3 and 1%, and the other 60 together 24%.", "These are the 8 modes with the largest shares of the heat on this mesh of 375 wavevectors, each with its number of equivalent wavevectors, its frequency, speed and lifetime, and their joint share: branch 3 at q = (1/5, 0, 0), ×6, 60 cm⁻¹, 6.9 km/s, 4.9 ps, 6.2%; branch 1 at q = (1/5, 0, 0), ×6, 35 cm⁻¹, 4.1 km/s, 8.2 ps, 3.7%; branch 3 at q = (0, 0, 1/5), ×2, 48 cm⁻¹, 7.7 km/s, 7.2 ps, 2.7%; branch 2 at q = (1/5, 0, 1/5), ×6, 49 cm⁻¹, 4.6 km/s, 5.7 ps, 2.6%; branch 3 at q = (1/5, 0, 1/5), ×6, 74 cm⁻¹, 6.8 km/s, 2.4 ps, 2.3%; branch 2 at q = (0, 1/5, 1/5), ×6, 49 cm⁻¹, 4.6 km/s, 5.2 ps, 2.3%; branch 3 at q = (0, 1/5, 1/5), ×6, 72 cm⁻¹, 6.6 km/s, 2.4 ps, 2.3%; branch 2 at q = (1/5, 0, 0), ×6, 37 cm⁻¹, 4.3 km/s, 4.3 ps, 2.1%. The modes nearest Γ also stand for the longer waves that the mesh misses, so their shares, and those of the lowest frequencies, depend on the mesh.", "It would be 10% higher without four-phonon scattering, the same with one isotope of each element, and the same by relaxation times. Tunnelling between modes gives 29% of it, or 0.75 W/(m K), which is left out of the shares of the heat above. Our own correction for the longest sound waves, which phono3py's mesh samples poorly, gives 9% of the conductivity. In grains of 100 nm, whose walls scatter every phonon, it is 2.39 W/(m K), or 92% as much. That includes 0.75 W/(m K) of tunnelling, which was calculated again with the walls' scattering added to the modes' widths. Of the heat in those grains, tunnelling aside, half is carried below 104 cm⁻¹ and nine tenths below 348, and the lowest three branches carry 62%. With tunnelling, the conductivity within such a grain is 2.21 W/(m K) along a, 2.21 along b and 2.75 along c. Tunnelling isn't calculated again for the mean values without four-phonon scattering and with one isotope of each element, but is held at 0.75 W/(m K).", "By the fitted force constants, the lowest optical mode at Γ is 111 cm⁻¹, with 74% of its kinetic energy on Ca (39% on Ca1 and 35% on Ca2) and 26% on O; and the lowest mode of the waves that double the cell, at q = (1/2, 0, 1/2), is 90 cm⁻¹, moving the atoms mostly perpendicular to c, with 60% of its kinetic energy on Ca (37% on Ca2 and 23% on Ca1), 28% on O and 12% on Co. A mode can be low because its atoms are heavy, so these shares needn't show which atom is held most loosely.", "At 600 K its phonons are strongly damped. Heat then also shifts their frequencies, which is left out, and can change the value by a third or more.", "A separate calculation of its harmonic spectrum, by frozen waves, found no imaginary mode at its own wavevectors."]}, "run_times": {"this_property": ["Drawing of randomly displaced supercells: 2 s on 4 vCPUs (Intel Xeon).", "r²SCAN+U single point, with its SCF unconverged, 5 runs (110 atoms, spin-polarised): from 17 min (2×2×2 k-mesh) to 39 min (12 k-points) on 16 vCPUs (AMD EPYC), summing to 1.9 h.", "r²SCAN+U single point, 5 runs (110 atoms, spin-polarised): from 36 min (6 k-points) to 1.9 h (12 k-points) on 32 vCPUs, summing to 4.6 h.", "r²SCAN+U single point (88 atoms, 6 k-points, spin-polarised): 34 min on 16 vCPUs (AMD EPYC).", "r²SCAN+U single point, 62 runs (spin-polarised): from 59 s (88 atoms, 4 k-points) to 16 min (110 atoms, 12 k-points) on 16 vCPUs, summing to 3.6 h.", "PBEsol+U single point, 4 runs (22 atoms, spin-polarised): from 12 s (24 k-points, light settings) to 30 s (32 k-points) on 4 vCPUs (AMD EPYC), summing to 83 s.", "PBEsol+U search for the lowest filling of the orbitals, 2 runs (22 atoms, 12 k-points, spin-polarised, light settings): 17 to 91 s each on 4 vCPUs (AMD EPYC).", "PBEsol+U relaxation, 2 runs (22 atoms, spin-polarised): 18 s (32 k-points, 7 steps) and 35 s (144 k-points, 2 steps) on 16 vCPUs (AMD EPYC).", "PBEsol+U single point with band energies, 2 runs (22 atoms, 144 k-points, spin-polarised): 27 s (bands at 7 k-points) and 40 s (bands at 146 k-points) on 16 vCPUs (AMD EPYC).", "PBEsol+U DFPT permittivity and Born charges with their ground state (22 atoms, 96 k-points, further k-points of its own for the field's response, spin-polarised): 4.9 min on 16 vCPUs (AMD EPYC).", "phono3py and FourPhonon, phonon Boltzmann transport with three-phonon scattering and randomly sampled four-phonon processes, after a fit of force constants to given forces (22 atoms, 375 three-phonon q-points): 7.1 min on 16 vCPUs (AMD EPYC).", "Together these used 248 vCPU-hours."]}}